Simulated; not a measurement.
{"formula": "Ba3Pb(SO4)4", "space_group": "Pm", "property": "refractive index and optical absorption", "method": {"name": "r²SCAN with spin–orbit coupling, by independent particles, with the shift that would give HSE06's gap without the coupling, and without excitons, local fields or phonons", "program": "dft", "known_error": "In our tests it missed 15 measured gaps of compounds of Tl, Pb or Bi by 0.4 eV on average, mostly too low, and eight refractive indices were 4% too high."}, "notes": ["Each transition is smeared by 0.1 eV, which limits how well an onset is placed.", "The remaining notes are on the crystal's structure and ground state.", "The gap in r²SCAN is typically 20 to 30% too narrow, by our tests.", "With spin–orbit coupling a gap in r²SCAN is usually too narrow, so it needn't be nearer the real one than the gap without."], "structure": {"cell": {"a": 7.12, "b": 5.447, "c": 8.781, "beta": 90.29}, "sites": [["Ba", "1a", 0, 0, 0], ["Ba", "1a", 0.1798, 0, 0.4975], ["Ba", "1b", 0.4993, 0.5, 0.8649], ["Pb", "1b", 0.6783, 0.5, 0.3672], ["S", "1a", 0.5274, 0, 0.1206], ["S", "1a", 0.6541, 0, 0.6073], ["S", "1b", 0.0288, 0.5, 0.744], ["S", "1b", 0.1503, 0.5, 0.2449], ["O", "1a", 0.4, 0, 0.9864], ["O", "1a", 0.4244, 0, 0.2638], ["O", "1a", 0.7437, 0, 0.7582], ["O", "1a", 0.7905, 0, 0.4813], ["O", "1b", 0.2313, 0.5, 0.0912], ["O", "1b", 0.2968, 0.5, 0.3656], ["O", "1b", 0.8879, 0.5, 0.8672], ["O", "1b", 0.9429, 0.5, 0.5916], ["O", "2c", 0.0285, 0.2799, 0.264], ["O", "2c", 0.1511, 0.2794, 0.762], ["O", "2c", 0.5321, 0.2224, 0.5917], ["O", "2c", 0.6504, 0.2221, 0.1115]], "relaxed_in": "r²SCAN", "starting_structure": "a calculated one from the Materials Project"}, "values": {"refractive_index_at_long_wavelengths": 1.73, "electronic_permittivity": 2.99, "refractive_index_at_589_nm": 1.75, "refractive_index_at_589_nm_by_polarisation": {"along b": 1.74, "along a": 1.74, "along c": 1.76}, "birefringence_at_long_wavelengths": 0.021, "birefringence_at_589_nm": 0.022, "abbe_number": 57, "onset_of_direct_absorption_at_1_per_μm_eV": 5.65, "onset_above_band_gap_eV": 0.05, "onset_of_direct_absorption_at_10_per_μm_eV": 5.67, "direct_absorption_at_589_nm_per_μm": 0, "efficiency_of_an_ideal_solar_cell_0.5_μm_thick_by_direct_absorption_percent": 0.0}, "ground_state": {"method": "r²SCAN", "program": "dft", "energy_above_hull_meV_per_atom": 3, "magnetic_order": "none"}, "notes_on_the_results": {"notes": ["Every transition is moved up by 1.01 eV, which without the coupling would make the least direct gap 6.59 eV, as in HSE06. The coupling narrows r²SCAN's least direct gap by 0.94 eV, to 4.64 eV, which the shift makes 5.65 eV. It narrows r²SCAN's band gap by 0.98 eV, and the same change turns the 6.58 eV in HSE06 into 5.60 eV.", "All polarisations reach 1 per μm together, at 5.65 eV.", "Up to 13 eV, the mean ε₂, smoothed by 0.1 eV, has 5 peaks, of which the lowest in energy and the most prominent are 0.84 at 5.8 eV, 1.5 at 7.1 eV, 2.8 at 9.4 eV and 4.5 at 11.9 eV.", "Without the coupling, by the same functional and shift, absorption would reach 1 per μm at 6.59 eV, which is 0.01 eV above its band gap of 6.58 eV; the spread between polarisations would be 0.14 eV; the index at 589 nm would be 1.74; the Abbe number would be 63.0; a film's efficiency would be 0.0%."]}, "run_times": {"this_property": ["r²SCAN single point (24 atoms, 32 k-points): 26 s on 4 vCPUs (Intel Xeon).", "r²SCAN single point (24 atoms, 120 k-points): 23 s on 16 vCPUs (Intel Xeon).", "HSE06 single point with band energies (24 atoms, 18 k-points, bands at 10 k-points): 23 s on 16 vCPUs (AMD EPYC).", "r²SCAN+SOC single point with band energies (24 atoms, 32 k-points, with a search for the band edges over many further k-points): 28 s on 16 vCPUs (AMD EPYC).", "r²SCAN+SOC single point with independent-particle optics (24 atoms, 96 k-points, 768-point k-mesh for the optics, 350 bands): 26 min on 16 vCPUs (Intel Xeon).", "r²SCAN single point with independent-particle optics (24 atoms, 96 k-points, 768-point k-mesh for the optics, 175 bands): 88 s on 16 vCPUs (AMD EPYC).", "r²SCAN single point with independent-particle optics (24 atoms, 48 k-points, 24-point k-mesh for the optics, 175 bands, k·p interpolation between the k-points): 2.2 min on 4 vCPUs (Intel Xeon).", "Together these used 7.8 vCPU-hours."]}}